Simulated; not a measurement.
{"formula": "MgMoTeO6", "space_group": "P2_12_12", "property": "point defect", "of": {"defect": "interstitial O"}, "method": {"name": "r²SCAN+rVV10 supercell at one k-point, searched from several starting structures in PBEsol, relaxed in VASP, given its energies by single points in our DFT code, corrected for its size, and set against HSE06's band edges", "program": "VASP 6.6.1 for the supercells' structures, with our DFT code for their energies, our DFT code for the band edges and the permittivity, and pydefect 0.10.1 for the correction", "known_error": "This sort of defect wasn't checked systematically, but donors' levels deeper than 0.1 eV were 0.4 eV from measured ones on average, and anion vacancies' 0.6 eV; formation energies were 0.5 eV off for Schottky and Frenkel pairs, nearly all in halides, and a like calculation of neutral oxygen vacancies was 0.8 eV off. All those tests but the oxygen vacancies' had VASP's energies for the supercells, and not our DFT code's. The cells weren't relaxed again in our DFT code, which would usually change the energies only slightly. A capture's relaxation and emission peak are more sensitive to that."}, "notes": ["Charges from +2 to −2 were calculated, in a supercell of 72 atoms whose images lie 10.3 Å apart. There, at one mean-value k-point, away from Γ, VASP relaxed 16 defect structures with PBEsol, and then, with r²SCAN+rVV10, the best at each charge that the defect held. A relaxation stops, often at its first step in the second functional, once it is predicted to gain under 4 meV more in the first or 8 meV in the second, and that gain is counted. One that runs out of steps may have up to 50 meV left. The size correction (after Kumagai and Oba) uses a static permittivity of 6 to 21 by axis.", "Each charge's spin was chosen at a k-point that splits degenerate levels, and in PBEsol unless another came close there, so a higher one may be the true one. Only its likeliest places were calculated, so a lower one may have been missed. Only the nearest neighbours are listed, so longer bonds may be left out. In such a compound of Mo, HSE06's gap may be too wide as well as too narrow, and the levels' depths err with it. The edges' error also passes into the formation energies of charged states, and of those with a shallow or localised carrier.", "The remaining notes are on the crystal's structure and ground state.", "In a wide-gap oxide of Ti, V, Nb, Ta, Mo or W, the gap in r²SCAN+rVV10 is typically 0 to 15% below the measured edge of absorption, by our tests."], "structure": {"cell": {"a": 5.02, "b": 5.255, "c": 8.816}, "sites": [["Mg", "2a", 0, 0, 0.0317], ["Mo", "2b", 0, 0.5, 0.6889], ["Te", "2b", 0, 0.5, 0.2465], ["O", "4c", 0.1492, 0.2831, 0.5721], ["O", "4c", 0.2233, 0.671, 0.1065], ["O", "4c", 0.2346, 0.1733, 0.2068]], "relaxed_in": "r²SCAN+rVV10", "starting_structure": "a measured one from the Crystallography Open Database"}, "values": {"host_band_gap_eV": 4.19, "stable_charges": [2, 1, 0, -2], "transition_levels": [{"charges": "+2/+1", "above_valence_band_eV": 0.74, "below_conduction_band_eV": 3.45}, {"charges": "+1/0", "above_valence_band_eV": 1.14, "below_conduction_band_eV": 3.05}, {"charges": "0/-2", "above_valence_band_eV": 2.37, "below_conduction_band_eV": 1.82}], "formation_energy_with_fermi_level_at_valence_band_top_eV": {"+2": 0.51, "+1": 1.25, "0": 2.39, "-1": 5.2, "-2": 7.13}, "formation_energy_with_fermi_level_in_mid_gap_eV": 2.39, "growth_for_these_energies": {"favours_the_defect": "most", "chemical_potentials_from_elements_at_0_K_eV": {"O": -1.1}, "in_equilibrium_with": ["the phases into which the crystal would decompose, in its place", "O₂ gas at 1000 K and 1 bar"]}, "opposite_growth": {"chemical_potentials_from_elements_at_0_K_eV": {"O": -1.68}, "in_equilibrium_with": ["the phases into which the crystal would decompose, in its place", "elemental Te", "solid TeO₂ from the Materials Project"], "adds_to_formation_energy_eV": 0.58}, "unpaired_electrons": {"+2": 0, "+1": 1, "0": 0, "-2": 0}, "capture_of_a_carrier": {"charge_before": -1, "captures": "electron", "zero_phonon_line_eV": 2.26, "relaxation_energy_eV": 2.06, "mean_phonon_energy_meV": 49, "huang_rhys_factor": 42.4, "classical_barrier_to_nonradiative_capture_eV": 0.0, "emission_peak_if_radiative_eV": null, "emission_width_at_300_K_eV": null}}, "ground_state": {"method": "r²SCAN+rVV10", "program": "our DFT code", "energy_above_hull_meV_per_atom": 11, "magnetic_order": "none"}, "notes_on_the_results": {"notes": ["Aligned by the mean electrostatic potential, HSE06's valence-band top lies 0.55 eV below r²SCAN+rVV10's, and its conduction-band bottom 0.33 eV above r²SCAN+rVV10's, whose gap is 3.31 eV with the supercell's settings. These values leave out spin–orbit coupling, which narrows the ground state's gap by 0.03 eV. Unless it is said below, a deep level stays put while those edges move, so its depth changes by that edge's shift.", "The formation energies and levels are from single points in our DFT code with r²SCAN+rVV10, at the same k-point, on the structures that VASP relaxed: the perfect cell's and the defect's at charges of +2, +1, 0, −1 and −2. The elements' energies are our DFT code's too, as the chemical potentials are. The structures, the spins, the orbitals that decide which states count and the relaxation that follows a capture are VASP's. So are r²SCAN's own gap and band edges above, and the energy by which the perfect crystal traps a carrier, which therefore compares only roughly with the energies here.", "The level (0/−2) takes more than one electron at once (negative U), and there the charge −1 lies 0.44 eV higher.", "At a charge of −2, it has 1 Mo at 1.79 Å, and one O atom has moved 1.4 Å away from it. At a charge of 0, it has 1 O at 1.49 Å. At a charge of +1, with one unpaired electron and 78% of the atoms' spin on two O, it has 1 O at 1.35 Å, and one O atom has moved 0.7 Å away from it. At a charge of +2, it has 1 O at 1.39 Å, and one O atom has moved 0.9 Å towards it.", "These energies put the crystal 11 meV per atom above its competing phases of other formulas, which is within the functional's error, so it is taken as level with them, which narrows the chemical potentials' range or fixes them. From its element at 0 K, whatever else that would form, it costs 1.10 eV less.", "At a charge of −1 the defect can capture an electron from the conduction-band bottom, which frees 2.26 eV. The atoms then move, by 5.5 amu^½ Å in mass-weighted distance, and give 2.06 eV to phonons, so the emission peaks at 0.19 eV. Of that relaxation, 0.35 eV is the correction for the cell's size, mostly for the ions' polarisation beyond it. The motion and its forces are only those within the cell. By the forces that set off that motion, the phonons' mean energy is 49 meV, and so the Huang–Rhys factor is 42. That makes the band 0.75 eV wide at half its height in the cold, and 0.87 eV at 300 K. The two states' parabolas cross 0.00 eV up, which is the classical barrier to capture without light. Any error in HSE06's gap passes into these energies. This capture is at the level (−1/−2), 1.94 eV above the valence-band top and 2.26 eV below the conduction-band bottom. That isn't among the levels above, since the state at a charge of −1 misses being stable by 0.44 eV where it comes nearest. In that state, with one unpaired electron and 87% of the atoms' spin on two O, it has 1 Mo at 1.91 Å and 1 O at 2.06 Å, and one O atom has moved 0.8 Å away from it. Stiff modes rule the phonons' mean energy, so the Huang–Rhys factor is a lower bound. By these energies so much of what the capture frees goes to phonons that it would hardly give light, so its peak and width are only for information. The electron is taken from its band's edge, though by this method it first traps itself in this crystal, by 0.62 eV, which would lower the zero-phonon line by as much. In our tests in GaN, this method's emission peaks were 0.15 to 0.9 eV too low.", "O₂ is taken as no richer than at 1000 K and 1 bar, and all else is at 0 K. With the Fermi level less than 0.62 eV below the conduction-band bottom its energy is below zero, so it would form until it had pushed the Fermi level back."]}, "run_times": {"this_property": ["Our DFT code, r²SCAN single point, 2 runs (18 atoms): 19 s (48 k-points) and 27 s (150 k-points) on 4 vCPUs (AMD EPYC).", "Our DFT code, r²SCAN single point with band energies (18 atoms, 48 k-points, bands at 72 k-points): 12 s on 16 vCPUs (AMD EPYC).", "Our DFT code, r²SCAN single point with band energies, 3 runs (18 atoms): from 19 s (48 k-points, bands at 27 k-points) to 22 s (72 k-points, bands at 4 k-points) on 4 vCPUs (AMD EPYC), summing to 63 s.", "Our DFT code, HSE06 single point with band energies (18 atoms, 24 k-points, bands at 6 k-points): 81 s on 16 vCPUs (AMD EPYC).", "Our DFT code, r²SCAN DFPT Γ-point phonons, permittivity and Born charges with their ground state (18 atoms, 48 k-points, further k-points of its own for the field's response): 58 s on 16 vCPUs (AMD EPYC).", "pydefect, finite-size charge corrections, 17 runs: 2 to 3 s each on 4 vCPUs, summing to 37 s.", "Our DFT code, r²SCAN+rVV10 single point, 6 runs (1 k-point): from 25 s (72 atoms) to 1.9 min (73 atoms, spin-polarised, charged cell) on 4 vCPUs (Intel Xeon), summing to 7.0 min.", "Our DFT code, r²SCAN+rVV10 single point with band energies (18 atoms, 72 k-points, bands at 4 k-points): 20 s on 4 vCPUs (Intel Xeon).", "Its runs, timed or not, include those on the perfect crystal, and any on an element, but not those behind its hull of competing phases."]}}